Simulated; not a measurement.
{"formula": "KCoF3", "space_group": "Pm-3m", "property": "Bader charges", "method": {"name": "r²SCAN+U (U = 2.3 eV on Co), with Bader's analysis of the density", "program": "our DFT code", "known_error": "In our tests on over 100 crystals, our DFT code's and VASP's mean charges of an element differed by 0.01 e in the median, and by about 0.3 e at most, in perchlorates, where our DFT code's match a calculation with all the electrons."}, "notes": ["A Bader charge is not an oxidation state: in a salt it's usually smaller, and in an alloy it also counts how the atoms share the space.", "Our own script averages the atoms' charges, and gives any maximum of the density on a bond between two like atoms of a non-metal or metalloid to those atoms.", "The remaining notes are on the crystal's structure and ground state.", "In our tests on five chlorides and bromides, the gap in r²SCAN with a U was up to 1.5 eV too narrow. We have tested no fluoride, whose gap may be several eV too narrow.", "r²SCAN+U can choose the wrong magnetic order, or give one to a crystal that really has none."], "structure": {"cell": {"a": 4.064}, "sites": [["K", "1a", 0, 0, 0], ["Co", "1b", 0.5, 0.5, 0.5], ["F", "3c", 0, 0.5, 0.5]], "relaxed_in": "r²SCAN+U (U = 2.3 eV on Co)", "starting_structure": "a measured one from the Crystallography Open Database"}, "values": {"mean_charges_e": {"K": 0.9, "Co": 1.54, "F": -0.81}, "mean_basin_volumes_Å3": {"K": 17.8, "Co": 8.9, "F": 13.5}}, "ground_state": {"method": "r²SCAN+U", "program": "our DFT code", "energy_above_hull_meV_per_atom": 0, "magnetic_order": "antiferromagnetic"}, "run_times": {"this_property": ["Our DFT code, r²SCAN+U single point with Bader charges (10 atoms, 7×7×7 k-mesh, spin-polarised): 29 s on 4 vCPUs (AMD EPYC)."]}}